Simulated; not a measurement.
{"formula": "Fe2SiO4", "space_group": "Pnma", "property": "effective masses", "method": {"name": "r²SCAN+U without spin–orbit coupling or phonons, as the bare bands' conductivity masses, averaged over each edge's carriers at 300 K", "program": "The DFT code and BoltzTraP2 26.3.1"}, "notes": ["A carrier's mass is the harmonic mean over directions.", "The distance to the next band is the least at one k-point, among the states within 0.1 eV of the edge.", "The moments are held in their order, which a real crystal may have lost at 300 K. Another order, even of nearly the same energy, can halve or double a heavy mass.", "Values are capped at 50 mₑ. A heavier mass is only rough, and the interpolation's noise can make it far too light.", "These masses can depend strongly on the U, and with the same U two codes differed by a quarter in one of our tests. Real carriers in such a crystal may hop as small polarons, which are left out.", "Coordinates of k are in the reciprocal axes of the conventional cell.", "The remaining notes are on the crystal's structure and ground state.", "In our tests on oxides, the gap in r²SCAN with a U missed measured ones by 0.5 eV on average, and was about as often too wide as too narrow.", "r²SCAN+U can choose the wrong magnetic order, or give one to a crystal that really has none."], "caution": "Some of these results are doubtful; see the notes after them.", "structure": {"cell": {"a": 10.501, "b": 6.102, "c": 4.833}, "sites": [["Fe", "4a", 0, 0, 0], ["Fe", "4c", 0.22, 0.25, 0.4846], ["Si", "4c", 0.4024, 0.25, 0.9306], ["O", "4c", 0.0461, 0.25, 0.709], ["O", "4c", 0.4087, 0.25, 0.2671], ["O", "8d", 0.1664, 0.5365, 0.291]], "relaxed_in": "r²SCAN+U (U = 2.5 eV on Fe)", "starting_structure": "a measured one from the Crystallography Open Database"}, "values": {"electron_mass_mₑ": 2.2, "electron_masses_by_direction_mₑ": {"along b": 1.2, "along c": 2.4, "along a": 5.7}, "electron_density_of_states_mass_mₑ": 1.6, "effective_density_of_conduction_states_at_300_K_per_cm3": 5e+19, "conduction_bottom_at": "Γ", "distance_to_the_next_conduction_band_of_its_spin_eV": 0.2, "hole_mass_mₑ": 33, "hole_masses_by_direction_mₑ": {"along c": 23, "along b": 33, "along a": "over 50"}, "hole_density_of_states_mass_mₑ": 16, "effective_density_of_valence_states_at_300_K_per_cm3": 1.6e+21, "valence_top_at": "zone-boundary point k = (0, 0, 0.5)", "distance_to_the_next_valence_band_of_its_spin_eV": 0.0}, "ground_state": {"method": "r²SCAN+U", "program": "dft", "energy_above_hull_meV_per_atom": 0, "magnetic_order": "antiferromagnetic"}, "notes_on_the_results": {"notes": ["Holes, whose edge lies at the zone-boundary point k = (0, 0, 0.5): 23.0 mₑ along c, 33.1 along b and 61 along a, with a harmonic mean of 33.3. Their density-of-states mass, with all bands and valleys, is 15.8 mₑ. At the edge's own wavevector, the next band of its spin lies 0.14 eV lower. Among the states within 0.1 eV of the edge, that vertical distance falls to zero.", "The remaining notes are on the crystal's structure and ground state.", "The lowest calculated mixture of competing phases rests on the fitted energy of Fe, with which that metal's compounds are usually off by 0.1 eV for each of its atoms, and seldom by over 0.3. Alloys and other metal-rich compounds of Fe are left out in r²SCAN+U, and one of them might lower the mixture."], "on_the_method": {"known_error": "We have no test on magnets or on bands as narrow as its holes', whose masses depend strongly on the functional and the U, and whose real carriers often hop as small polarons."}}, "run_times": {"this_property": ["r²SCAN+U single point with band energies, 5 runs (28 atoms, 120 k-points, spin-polarised): from 28 s (bands at 57 k-points) to 74 s (bands at 320 k-points) on 16 vCPUs (AMD EPYC), summing to 4.7 min.", "BoltzTraP2, band interpolation and Boltzmann transport (28 atoms, 12 bands, 389 irreducible k-points): 6 s on 4 vCPUs (Intel Xeon).", "Together these used 75 vCPU-minutes."]}}